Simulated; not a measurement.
{"formula": "CdSnTeO6", "space_group": "P321", "property": "Mössbauer parameters", "of": {"nucleus": "119Sn"}, "method": {"name": "r²SCAN", "program": "dft", "known_error": "In our tests its isomer shifts missed 27 measured ones by 0.12 mm/s on average, and its splittings were typically a quarter off, and too large for tin(II)."}, "notes": ["The parameters are for atoms at rest. Velocities are for the γ ray of 23.87 keV. The splitting has the sign of eQVzz, for the excited level's tabulated quadrupole moment Q of −132 mb (Stone, IAEA, INDC(NDS)-0833, 2021).", "The isomer shift is against CaSnO₃ or SnO₂, from the density at the nucleus by a straight line that is fitted to the measured shifts of 27 sites. How well it ranks similar crystals hasn't been tested.", "Spin–orbit coupling is left out, which can move the gradients at and beside Sn and Te. In our tests it moved some heavy elements' by next to nothing, and Bi's in Bi₂Se₃ by over half.", "The remaining notes are on the crystal's structure and ground state.", "The gap of an oxide of Zn, Cd, In or tetravalent Sn in r²SCAN is often half the real one."], "structure": {"cell": {"a": 8.905, "c": 4.942}, "sites": [["Cd", "3e", 0.3755, 0, 0], ["Sn", "3f", 0.7028, 0, 0.5], ["Te", "1a", 0, 0, 0], ["Te", "2d", "1/3", "2/3", 0.4946], ["O", "6g", 0.0974, 0.2036, 0.2252], ["O", "6g", 0.1293, 0.5989, 0.2798], ["O", "6g", 0.2273, 0.771, 0.7111]], "relaxed_in": "r²SCAN", "starting_structure": "a guess, made by putting other elements into another crystal's structure, and relaxing or resizing it with learned potentials"}, "values": {"sites": {"Sn": {"isomer_shift_mm_per_s": 0.09, "quadrupole_splitting_mm_per_s": 0.21, "Vzz_1e21_V_per_m2": -2.5, "asymmetry": 0.39, "Vzz_axis": "at 55° to its shortest bond (to O)"}}}, "ground_state": {"method": "r²SCAN", "program": "dft", "energy_above_hull_meV_per_atom": 0, "magnetic_order": "none"}, "notes_on_the_results": {"notes": ["By Löwdin's projections, Sn's valence shell holds 0.83 s and 1.44 p electrons, of which the p orbital along the axis of Vzz holds 0.48 electrons, and the two across it 0.48 each on average. These counts move charge from anions to cations, so they compare only between sites with like neighbours, and to about 0.03 electron. In our tests an imbalance of under 0.2 electron followed the gradient poorly. In a few test crystals an s electron was worth about +3.6 mm/s of shift, and a p electron −0.4.", "The remaining notes are on the crystal's structure and ground state.", "An estimate puts this formula's other structure higher. It rests on a stored DFT result in the DFT code's r²SCAN+rVV10, shifted by a fit to the scale of the DFT code's r²SCAN. Only the shift depends on a structure that a learned potential relaxed."]}, "run_times": {"this_property": ["r²SCAN single point with electric field gradients (27 atoms, 144 k-points): 26 s on 16 vCPUs (Intel Xeon).", "r²SCAN single point (27 atoms, 144 k-points): 20 s on 16 vCPUs (Intel Xeon).", "Together these used 12 vCPU-minutes."]}}